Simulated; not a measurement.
{"formula": "AgAu6Ga", "space_group": "P4/mmm", "property": "relaxed structure and formation energy", "method": {"name": "r²SCAN", "program": "dft", "known_error": "On alloys and other crystals with few anions or none in our tests, it missed measured formation enthalpies by 0.05 eV per atom and volumes by 1.5% on average. Its competing phases and elements may have used any of our builds. Put on one zero, their energies agreed within 0.13 meV per atom in nine of ten, but about one magnetic run in fifty ended in another state."}, "notes": ["A learned potential took the relaxation's first steps, and DFT finished it. No distortion of lower symmetry was looked for, except any that an order of spins or orbitals brings, so the crystal may be unstable against one.", "The values with spin–orbit coupling rest on a further run, with no atom moved. All the others leave it out.", "The hull is built from a list of measured and predicted phases of these elements, in the same method. Most of those were relaxed by a learned potential and then loosely by DFT, which in a few left the potential's cell as it was.", "In our tests the cohesive energies of 22 transition metals missed by 0.4 eV per atom on average, and a compound carries its elements' errors in proportion.", "The states at the Fermi level are averaged over about 0.1 eV.", "A label such as Au1 counts that element's sites, in the structure's order.", "The formation energy is relative to fcc Ag, fcc Au and α-Ga."], "values": {"formation_energy_eV_per_atom": -0.045, "energy_above_hull_meV_per_atom": 44, "cohesive_energy_eV_per_atom": 3.33, "band_gap_eV": 0.0, "states_at_fermi_level_per_eV_per_atom": 0.32, "unenhanced_sommerfeld_coefficient_mJ_per_K2_per_mol_of_atoms": 0.75, "density_g_per_cm3": 16.33, "volume_Å3_per_atom": 17.27, "magnetic_order": "none", "formation_energy_with_spin_orbit_eV_per_atom": -0.048, "band_gap_with_spin_orbit_eV": 0.0, "states_at_fermi_level_with_spin_orbit_per_eV_per_atom": 0.34, "dimensions_of_bonding": 3, "is_polar": false, "nearest_neighbours_Å": {"Au–Au": 2.87, "Au–Ga": 2.87, "Ag–Au": 2.91}, "neighbours": {"Ag": "12 Au (4 at 2.91 and 8 at 2.92 Å) [cuboctahedron]", "Au1": "4 Ag at 2.91 Å and 8 Au at 2.92 Å [cuboctahedron]", "Au2": "8 Au at 2.87 Å and 4 Ga at 2.91 Å [cuboctahedron]", "Au3": "8 Au (2 at 2.87, 4 at 2.91 and 2 at 2.92 Å), 2 Ga at 2.87 Å and 2 Ag at 2.92 Å [cuboctahedron]", "Ga": "12 Au (8 at 2.87 and 4 at 2.91 Å) [cuboctahedron]"}, "lowest_mixture_of_other_formulas": [{"formula": "AgAu3", "space_group": "Pm-3m", "share_of_atoms": 0.35, "formation_energy_eV_per_atom": -0.06, "structure_is_from": "the Materials Project"}, {"formula": "AgAu8", "space_group": "I4/mmm", "share_of_atoms": 0.338, "formation_energy_eV_per_atom": -0.028, "structure_is_from": "Alexandria"}, {"formula": "Au3Ga2", "space_group": "Pnma", "share_of_atoms": 0.312, "formation_energy_eV_per_atom": -0.187, "structure_is_from": "Alexandria"}], "energy_above_that_mixture_meV_per_atom": 44}, "structure": {"cell": {"a": 4.119, "c": 8.145}, "sites": [["Ag", "1a", 0, 0, 0], ["Au", "1c", 0.5, 0.5, 0], ["Au", "1d", 0.5, 0.5, 0.5], ["Au", "4i", 0, 0.5, 0.2542], ["Ga", "1b", 0, 0, 0.5]], "relaxed_in": "r²SCAN", "before_relaxation": {"source": "a calculated one from the Alexandria database", "space_group": "P4/mmm", "cell": {"a": 4.191, "c": 8.127}, "sites": [["Ag", "1a", 0, 0, 0], ["Au", "1c", 0.5, 0.5, 0], ["Au", "1d", 0.5, 0.5, 0.5], ["Au", "4i", 0, 0.5, 0.2544], ["Ga", "1b", 0, 0, 0.5]]}}, "notes_on_the_results": {"notes": ["Another structure of this formula, one from Alexandria in space group Amm2, lies 4 meV per atom above the crystal, which counts as a tie, and has nearly the same volume.", "No lower state came from starting with parallel spins."]}, "run_times": {"relaxation_and_ground_state": ["The learned potential PET-MAD, first guess at the structure, which DFT may not use (8 atoms): 16 s on 4 vCPUs (AMD EPYC).", "r²SCAN single point, 5 runs (8 atoms): from 5 s (216 k-points, light settings) to 20 s (648 k-points) on 4 vCPUs, summing to 55 s.", "r²SCAN relaxation (8 atoms, 294 k-points, 6 steps): 23 s on 4 vCPUs (Intel Xeon).", "r²SCAN relaxation (8 atoms, 648 k-points, 5 steps): 7 s on 16 vCPUs (AMD EPYC).", "r²SCAN single point with band energies (8 atoms, 300 k-points, bands at 160 k-points): 29 s on 4 vCPUs (Intel Xeon).", "r²SCAN single point with density of states (8 atoms, 128 k-points, 1,024-point k-mesh for the density of states): 26 s on 4 vCPUs (Intel Xeon).", "r²SCAN+SOC single point with density of states (8 atoms, 128 k-points, 1,024-point k-mesh for the density of states): 17 s on 16 vCPUs (AMD EPYC).", "Together these used 16 vCPU-minutes."]}}